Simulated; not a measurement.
{"material": "amorphous La₄₁Zr₃₀Ta₂₉ oxide", "nominal_atomic_percent": {"La": 13.95, "O": 65.99, "Ta": 9.86, "Zr": 10.2}, "how_its_cells_were_made": "The learned potential PET-MAD-S 1.6 cooled 6 melts of about 100 atoms (starting temperature 4400 to 4500 K) at 96 to 99 K/ps, with its pressure corrected to DFT's, to 45% of their starting temperature, and then to 300 K in a few ps. VASP, in r²SCAN+rVV10 without spin, then relaxed each glass's atoms and volume at 0 K. Springs kept the hot anions from pairing. So fast a quench leaves more disorder than a real glass has, and the composition may really crystallise or unmix.", "cell": "Number 6 of 6. One cell's values scatter about the glass's.", "atoms_in_the_cell": {"La": 14, "O": 66, "Ta": 10, "Zr": 10}, "structure": {"method": "A learned potential's quench, last relaxed in r²SCAN+rVV10 by our DFT code.", "cubic_cell_side_angstrom": 11.224, "positions_angstrom": {"La": [[4.07, 6.21, 11.2], [10.62, 8.78, 6.03], [10.8, 5.74, 10.63], [5.19, 0.92, 7.98], [8.54, 6.23, 7.65], [1.31, 8.8, 0.81], [1.62, 5.98, 5.27], [7.58, 7.14, 0.34], [7.0, 10.97, 11.16], [4.14, 2.11, 0.58], [6.93, 9.45, 6.05], [4.95, 5.08, 7.29], [7.84, 0.83, 3.81], [2.04, 3.21, 8.73]], "O": [[0.84, 10.64, 5.42], [6.11, 2.87, 2.18], [2.42, 0.08, 2.55], [2.29, 5.4, 7.45], [7.69, 2.85, 5.0], [2.01, 8.17, 6.44], [8.13, 10.57, 1.94], [0.56, 2.23, 3.09], [8.34, 3.17, 10.49], [3.67, 9.41, 3.97], [0.7, 5.25, 1.55], [8.81, 5.13, 3.78], [9.01, 2.69, 2.74], [8.77, 8.77, 7.89], [0.13, 4.67, 3.87], [4.55, 9.75, 7.03], [1.75, 6.8, 10.4], [2.94, 7.58, 1.88], [5.56, 7.97, 10.46], [1.66, 11.1, 0.15], [7.33, 0.63, 6.56], [9.36, 4.08, 6.41], [11.19, 6.94, 7.81], [6.24, 7.78, 7.63], [5.89, 10.89, 4.18], [3.44, 4.37, 1.72], [4.75, 3.74, 5.27], [8.91, 0.23, 9.7], [3.98, 2.04, 3.31], [2.15, 11.18, 7.51], [4.45, 4.0, 9.96], [0.61, 1.17, 9.05], [10.56, 7.78, 1.35], [9.03, 9.94, 4.46], [6.8, 5.58, 5.91], [6.67, 5.24, 8.88], [3.83, 2.73, 7.34], [5.49, 7.35, 1.77], [0.23, 9.47, 9.8], [6.48, 4.83, 0.34], [9.69, 1.96, 7.89], [1.81, 2.52, 0.97], [11.12, 10.4, 2.19], [5.99, 1.82, 10.29], [10.61, 1.35, 0.52], [8.94, 6.56, 9.83], [2.52, 4.0, 4.08], [11.21, 3.7, 9.74], [9.13, 5.35, 1.17], [10.49, 10.54, 7.61], [1.31, 2.58, 6.41], [6.78, 2.91, 7.95], [3.86, 6.23, 4.16], [3.3, 1.04, 9.68], [3.65, 0.56, 5.31], [8.45, 7.48, 2.81], [6.41, 5.28, 3.12], [2.91, 9.25, 9.29], [5.88, 10.29, 9.22], [6.06, 7.89, 4.37], [9.86, 1.53, 5.38], [8.57, 7.46, 5.55], [8.55, 9.15, 10.77], [0.01, 7.41, 4.12], [3.94, 6.91, 8.7], [5.04, 0.08, 1.56]], "Ta": [[6.55, 3.73, 10.0], [0.77, 0.83, 1.71], [1.93, 10.97, 9.44], [7.39, 6.49, 4.42], [9.61, 9.75, 9.27], [4.35, 7.73, 3.17], [8.18, 2.37, 6.78], [5.0, 8.6, 8.73], [1.56, 3.82, 2.4], [4.24, 0.11, 3.29]], "Zr": [[10.02, 2.08, 9.95], [0.1, 0.88, 6.77], [3.12, 2.48, 5.44], [9.86, 3.4, 4.54], [9.43, 9.31, 2.62], [10.32, 6.21, 2.75], [1.86, 7.27, 8.4], [4.77, 4.08, 3.33], [2.74, 10.0, 5.92], [7.76, 4.08, 2.05]]}}, "density": {"method": "The volume that VASP's r²SCAN+rVV10 gave after the learned potential's quench.", "known_error": "It was 4% from the measured density (root mean square) in 45 oxide glasses and dense films.", "g_per_cm3": 6.72}, "thermal_conductivity": {"method": "Calculated by the harmonic theory of Allen and Feldman, in r²SCAN+rVV10 without spin, by our plane-wave PAW DFT code. That relaxed the cell's atoms again at its volume, to 0.003 eV/Å, and found its force constants by perturbation theory, at 500 eV and Γ. They were interpolated to 4×4×4 wavevectors, with the long-ranged forces of the Born charges. A mode's diffusivity sums its couplings to the others by the heat flux, and we gave that sum's delta function a Gaussian's standard deviation of 1 meV, which is four spacings of the lower half of the modes. The modes have Bose–Einstein statistics, and the structure is frozen at every temperature. Anharmonicity, the long free paths of sound waves, any electrons' heat and a film's interfaces are left out.", "known_error": "It usually reads low, and it failed its check on films. For about 55 bulk oxide glasses at room temperature, it gave a median 0.8 of the measured value, and 0.65 to 1.1 for eight in ten. About a quarter of those were measured as diffusivities, which we multiplied by our own heat capacities. For 19 oxide and nitride films the median was 0.8 too, but that range was 0.5 to 1.6, and it predicted the changes between one laboratory's films no better than assuming none. In–Zn and In–Ga–Zn oxides read 0.45 to 0.75, and no oxide of Hf or Zr could be checked. Other temperatures are nearly unchecked, and the cold values can be much lower still, as Si₃N₄'s was at 100 K.", "at_300_k_w_per_m_k": 0.775, "along_x_y_and_z_at_300_k_w_per_m_k": [0.807, 0.753, 0.763], "by_temperature_w_per_m_k": {"100 K": 0.411, "150 K": 0.553, "200 K": 0.654, "250 K": 0.725, "300 K": 0.775, "400 K": 0.835, "500 K": 0.869, "600 K": 0.888}}, "dielectric_response": {"method": "Perturbation theory in r²SCAN+rVV10 by our DFT code, on a shifted 2×2×2 mesh, with the ions' part from the harmonic modes at Γ. One soft mode can dominate that part in a cell.", "known_error": "These weren't themselves checked against measurements. In 356 oxide cells both constants were a median 2% above those of a method in VASP, whose static constant erred by about 25% against measured oxides. That one was 1.6 to 1.8 times too high for five of nine films with much La or Zr, and only 0.4 to 0.6 of the four highest measured constants, those of Nb₂O₅, SrTa₂O₆, LaLuO₃ and a bismuth borate.", "electronic_dielectric_constant": 4.41, "static_dielectric_constant": 23.7, "mean_born_charges_e": {"La": 4.31, "O": -2.58, "Ta": 5.92, "Zr": 5.06}}, "run_times": ["r²SCAN+rVV10 relaxation, perturbation theory with a field and Allen–Feldman sums in our DFT code (100 atoms): 653 s on 16 vCPUs (AMD EPYC)."]}